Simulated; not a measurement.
{"material": "amorphous SiO₂/largely crystalline HfO₂ with an oxide layer of 75% Ag and 25% Sr", "family": "dipole layers between amorphous silica and largely crystalline hafnia", "design": {"dopant": "Ag", "codopant": "Sr", "share": 25}, "added_cations_1e14_per_cm2": {"Ag": 5.44, "Sr": 1.81}, "method": "Learned potentials made this structure. NEP89 quenched the two films, and PET-MAD relaxed them, and then, with every mass set to 25 u, melted the middle of the stack at 5000 K, held it at 3200 K for 4.5 ps, cooled it to 1400 K in 9 ps and then to 100 K, and relaxed it. r²SCAN at 500 eV (PAW, Γ point, dipole correction) then relaxed it for up to 12 steps, towards 0.12 eV/Å. Atoms tagged 0 stayed where the potentials put them, and those tagged 2 moved as one body. The undoped stacks' and crystalline oxides' values were calculated beforehand in the DFT code, with the same PAW files. A threshold shift is the vacuum step of a blank, which is the same stack with a layer of HfO₂, less this stack's.", "check_against_measurements": "This method missed its check: for six elements, differences between mean shifts were 0.32 V off, where 0.25 was allowed and predicting no change gives 0.44. That supports a large change's direction, and not its size. The other quantities are unchecked. No measured shift was compared for Ag. Measured with Sr alone, in other stacks: the most negative of five caps of unknown dose (Kirsch et al., Applied Physics Letters, 2008), whose shifts were 0.25 to 0.6 V in size (Sivasubramani et al., VLSI Symposium 2007).", "limits": "There is no silicon channel, gate metal or fixed charge, and the layer was put at the interface by hand. The potentials have no explicit long-range electrostatics. PET-MAD's energies favour large dipoles more than r²SCAN's do, so it probably exaggerates differences between layers. The slab's free faces can set its gap. The melt's height is fixed by an assumed volume for each oxide, which the added thickness mostly repeats.", "note": "This is one small glass. Its step scatters from glass to glass by 0.6 to 1.2 V, depending on the layer, so only the mean of many is a prediction. A state's shares are as the DFT code divides it among the atoms, and another division would give other shares.", "zero_of_the_shifts": "The blank only adds HfO₂ to HfO₂, which should shift nothing, yet its vacuum step lies 0.26 ± 0.05 V from that of the stack with no layer, for an unknown cause. So the zero of these shifts is unsure by about that much, and those from the blank were mostly more negative than the measured ones.", "threshold_shift_of_all_cells_V": {"mean": -1.051, "standard_error": 0.075, "cells": 123, "mean_from_the_stack_with_no_layer": -0.787}, "r2SCAN": {"vacuum_step_hafnia_less_silica_eV": -0.943, "slab_gap_eV": 2.153, "highest_filled_state_shares": {"O": 0.95, "Si": 0.04, "Hf": 0.0, "Ag": 0.0, "Sr": 0.01}, "lowest_empty_state_shares": {"O": 0.39, "Si": 0.03, "Hf": 0.03, "Ag": 0.54, "Sr": 0.01}, "threshold_shift_V": -0.641, "largest_force_left_eV_per_angstrom": 0.105, "dopants": {"Ag": {"effective_coordination_number": 2.29, "oxygen_bond_angstrom": 2.214, "share_of_its_oxygens_on_Si": 0.54, "share_of_its_oxygens_on_Hf": 0.46}, "Sr": {"effective_coordination_number": 5.32, "oxygen_bond_angstrom": 2.563, "share_of_its_oxygens_on_Si": 0.75, "share_of_its_oxygens_on_Hf": 0.5}}, "Si_O_Si_bridges": 43, "oxygens_on_one_Si": 10, "O_O_bonds": 0}, "structure_from_the_learned_potentials": {"cell_angstrom": [10.5, 10.5, 29.0], "elements": "O O Si O O O O Si O O O Si O O O Si O Si Si O O O O O O O Si O Si Si O O O Si O O Si O Si O Si O O O O Si O O Si O Si O O O O Si O O Si O O Si Si O O Si Si O Si Si O O O Hf O Hf O Hf Hf Hf Hf Hf O O O O O Hf O O O O O O O Hf O Hf O Hf O Hf O O Hf O Hf O Hf O O O Hf O O O O Hf O O O O O Hf O Hf Hf O O O Hf O Hf O O O O Hf O Hf O O O O Ag Sr Ag O Ag Ag Ag O O O Ag O Sr", "tags": "0111011001111001111101001101100101010000011001100000110001111011000011011112221212222212111212112221222111221211112221221212112112111111222221211111111111111", "positions_angstrom": [[8.967, 6.445, 8.415], [3.202, 7.666, 16.387], [2.528, 2.535, 11.689], [5.025, 6.658, 10.056], [9.405, 0.626, 8.301], [8.396, 6.571, 12.863], [9.463, 5.112, 10.597], [9.169, 3.607, 6.546], [5.308, 5.463, 5.588], [5.488, 2.698, 13.414], [4.916, 4.823, 12.054], [7.384, 7.572, 12.087], [7.656, 9.078, 12.684], [7.286, 8.563, 8.179], [1.901, 3.538, 7.828], [1.531, 10.233, 11.169], [8.248, 0.084, 10.593], [2.034, 4.33, 9.211], [9.543, 10.348, 9.669], [2.748, 9.867, 10.098], [4.008, 9.13, 7.668], [3.616, 4.696, 9.352], [6.119, 5.39, 8.02], [0.86, 5.498, 9.088], [5.769, 0.017, 11.436], [7.617, 1.259, 12.873], [3.455, 10.267, 8.663], [7.707, 3.944, 12.79], [1.695, 7.481, 15.774], [6.698, 5.622, 6.468], [3.082, 10.198, 5.506], [0.353, 0.444, 10.328], [2.336, 0.606, 7.84], [7.342, 10.463, 11.91], [7.866, 4.524, 6.121], [1.828, 1.124, 12.162], [9.377, 0.523, 6.674], [7.292, 7.122, 6.112], [1.704, 3.716, 6.226], [3.676, 7.601, 5.372], [1.979, 0.696, 6.245], [1.068, 8.97, 11.981], [5.847, 7.199, 12.449], [3.804, 6.419, 7.552], [4.608, 0.813, 9.186], [4.395, 3.981, 13.332], [6.403, 2.421, 10.879], [8.884, 2.026, 6.222], [8.414, 7.812, 9.09], [9.402, 3.874, 8.131], [4.685, 5.792, 8.743], [0.396, 0.261, 6.097], [1.753, 3.442, 10.582], [2.863, 3.41, 13.042], [2.661, 4.949, 5.663], [9.754, 5.168, 9.036], [0.123, 4.007, 5.864], [10.193, 4.767, 13.613], [6.848, 2.644, 12.449], [1.161, 8.842, 15.007], [7.689, 7.575, 10.521], [7.172, 8.71, 6.545], [8.621, 5.07, 13.497], [3.952, 2.086, 11.179], [8.358, 9.813, 6.176], [4.127, 9.036, 6.051], [3.829, 6.07, 5.969], [2.122, 2.226, 5.669], [4.652, 6.395, 11.631], [5.206, 1.308, 10.593], [5.762, 9.239, 5.879], [9.697, 8.761, 9.363], [1.748, 1.562, 17.607], [7.36, 3.228, 18.303], [0.308, 4.308, 19.938], [3.828, 9.445, 22.093], [0.326, 5.564, 23.573], [2.075, 1.608, 23.196], [3.913, 8.503, 18.192], [7.323, 4.201, 22.103], [5.397, 5.634, 19.4], [2.076, 6.86, 23.201], [9.066, 5.611, 21.621], [7.328, 8.009, 23.628], [9.063, 0.36, 21.61], [0.325, 8.006, 23.624], [3.857, 9.612, 19.937], [0.325, 4.198, 22.098], [7.277, 1.93, 19.855], [0.232, 3.273, 15.946], [6.028, 1.908, 17.683], [5.578, 8.33, 21.812], [7.468, 8.324, 16.065], [2.074, 5.61, 21.618], [3.565, 6.819, 19.214], [0.06, 8.459, 18.448], [7.323, 2.756, 23.625], [7.325, 9.447, 22.093], [9.072, 3.084, 21.809], [9.267, 5.702, 19.505], [9.074, 8.33, 21.809], [0.324, 9.446, 22.094], [7.32, 0.314, 23.567], [0.531, 6.855, 19.603], [7.277, 8.775, 17.938], [0.21, 9.694, 20.025], [9.071, 1.61, 23.195], [5.574, 3.084, 21.812], [2.108, 0.558, 19.438], [5.577, 5.613, 21.619], [5.911, 4.656, 17.76], [1.451, 6.15, 14.874], [0.383, 2.97, 18.06], [5.436, 9.834, 17.849], [3.827, 0.311, 23.566], [2.077, 3.081, 21.806], [0.326, 2.754, 23.618], [9.028, 0.686, 19.529], [5.572, 0.361, 21.608], [3.826, 8.005, 23.623], [7.368, 4.724, 19.885], [2.076, 8.331, 21.809], [7.308, 9.822, 19.861], [5.577, 6.86, 23.206], [3.766, 1.624, 19.525], [10.322, 5.157, 15.764], [5.573, 1.607, 23.196], [8.667, 7.424, 18.721], [3.84, 4.443, 19.974], [0.317, 0.313, 23.566], [5.514, 0.746, 19.405], [9.139, 9.864, 17.927], [2.093, 5.477, 19.512], [5.821, 7.321, 18.278], [8.313, 5.262, 15.109], [9.017, 2.098, 17.965], [7.322, 5.564, 23.583], [9.074, 6.861, 23.205], [3.822, 2.753, 23.625], [3.826, 4.197, 22.1], [2.072, 0.358, 21.613], [1.67, 4.609, 17.764], [3.825, 5.563, 23.575], [1.979, 9.325, 18.156], [5.556, 2.32, 15.682], [0.69, 6.391, 11.863], [0.79, 2.142, 14.174], [0.362, 1.68, 19.71], [2.842, 8.504, 13.373], [3.196, 4.366, 16.321], [1.412, 0.16, 16.075], [3.175, 6.778, 12.023], [4.55, 4.72, 14.73], [0.471, 7.133, 16.868], [9.376, 8.747, 15.146], [9.248, 4.688, 17.747], [6.133, 6.28, 15.832]]}, "structure_after_r2SCAN": {"cell_angstrom": [10.5, 10.5, 29.0], "elements": "O O Si O O O O Si O O O Si O O O Si O Si Si O O O O O O O Si O Si Si O O O Si O O Si O Si O Si O O O O Si O O Si O Si O O O O Si O O Si O O Si Si O O Si Si O Si Si O O O Hf O Hf O Hf Hf Hf Hf Hf O O O O O Hf O O O O O O O Hf O Hf O Hf O Hf O O Hf O Hf O Hf O O O Hf O O O O Hf O O O O O Hf O Hf Hf O O O Hf O Hf O O O O Hf O Hf O O O O Ag Sr Ag O Ag Ag Ag O O O Ag O Sr", "tags": "0111011001111001111101001101100101010000011001100000110001111011000011011112221212222212111212112221222111221211112221221212112112111111222221211111111111111", "positions_angstrom": [[8.967, 6.445, 8.415], [3.148, 7.606, 16.263], [2.512, 2.513, 11.651], [5.015, 6.686, 10.033], [9.405, 0.626, 8.301], [8.38, 6.585, 12.84], [9.455, 5.11, 10.592], [9.169, 3.607, 6.546], [5.308, 5.463, 5.588], [5.447, 2.709, 13.344], [4.877, 4.833, 11.978], [7.37, 7.586, 12.074], [7.634, 9.088, 12.676], [7.286, 8.563, 8.179], [1.901, 3.538, 7.828], [1.528, 10.218, 11.15], [8.251, 0.09, 10.594], [2.03, 4.33, 9.207], [9.544, 10.349, 9.668], [2.748, 9.854, 10.088], [4.008, 9.13, 7.668], [3.61, 4.704, 9.352], [6.119, 5.39, 8.02], [0.86, 5.498, 9.088], [5.758, 0.021, 11.439], [7.597, 1.283, 12.85], [3.455, 10.267, 8.663], [7.641, 3.978, 12.691], [1.641, 7.429, 15.647], [6.698, 5.622, 6.468], [3.082, 10.198, 5.506], [0.362, 0.441, 10.308], [2.336, 0.606, 7.84], [7.333, 10.475, 11.903], [7.866, 4.524, 6.121], [1.833, 1.101, 12.136], [9.377, 0.523, 6.674], [7.292, 7.122, 6.112], [1.704, 3.716, 6.226], [3.676, 7.601, 5.372], [1.979, 0.696, 6.245], [1.049, 8.958, 11.952], [5.836, 7.2, 12.433], [3.804, 6.419, 7.552], [4.608, 0.813, 9.186], [4.359, 3.989, 13.253], [6.391, 2.417, 10.83], [8.884, 2.026, 6.222], [8.414, 7.812, 9.09], [9.402, 3.874, 8.131], [4.685, 5.792, 8.743], [0.396, 0.261, 6.097], [1.735, 3.41, 10.545], [2.832, 3.408, 12.991], [2.661, 4.949, 5.663], [9.754, 5.168, 9.036], [0.123, 4.007, 5.864], [10.139, 4.732, 13.532], [6.817, 2.652, 12.399], [1.136, 8.796, 14.888], [7.672, 7.586, 10.51], [7.172, 8.71, 6.545], [8.578, 5.063, 13.424], [3.946, 2.084, 11.161], [8.358, 9.813, 6.176], [4.127, 9.036, 6.051], [3.829, 6.07, 5.969], [2.122, 2.226, 5.669], [4.641, 6.418, 11.602], [5.199, 1.304, 10.584], [5.762, 9.239, 5.879], [9.696, 8.761, 9.361], [1.656, 1.522, 17.474], [7.265, 3.17, 18.176], [0.219, 4.262, 19.794], [3.732, 9.399, 21.946], [0.231, 5.518, 23.426], [1.98, 1.563, 23.05], [3.838, 8.451, 18.052], [7.228, 4.155, 21.956], [5.3, 5.582, 19.259], [1.981, 6.815, 23.054], [8.971, 5.565, 21.474], [7.233, 7.963, 23.481], [8.968, 0.314, 21.463], [0.23, 7.961, 23.477], [3.776, 9.557, 19.792], [0.23, 4.152, 21.952], [7.181, 1.88, 19.726], [0.145, 3.221, 15.834], [5.939, 1.848, 17.556], [5.483, 8.285, 21.665], [7.414, 8.281, 15.932], [1.979, 5.564, 21.471], [3.477, 6.764, 19.06], [-0.028, 8.412, 18.31], [7.228, 2.71, 23.479], [7.23, 9.401, 21.946], [8.977, 3.039, 21.662], [9.174, 5.662, 19.366], [8.979, 8.285, 21.662], [0.229, 9.4, 21.948], [7.225, 0.268, 23.42], [0.435, 6.807, 19.458], [7.196, 8.731, 17.798], [0.114, 9.648, 19.88], [8.976, 1.564, 23.048], [5.478, 3.038, 21.665], [2.019, 0.504, 19.292], [5.482, 5.567, 21.473], [5.824, 4.609, 17.627], [1.402, 6.104, 14.743], [0.286, 2.928, 17.942], [5.353, 9.782, 17.695], [3.732, 0.265, 23.419], [1.982, 3.035, 21.66], [0.23, 2.708, 23.472], [8.941, 0.639, 19.388], [5.477, 0.315, 21.461], [3.731, 7.96, 23.477], [7.276, 4.671, 19.746], [1.98, 8.285, 21.662], [7.218, 9.771, 19.715], [5.482, 6.814, 23.059], [3.678, 1.563, 19.392], [10.272, 5.11, 15.668], [5.478, 1.561, 23.049], [8.581, 7.377, 18.58], [3.739, 4.4, 19.827], [0.222, 0.268, 23.419], [5.422, 0.681, 19.271], [9.054, 9.823, 17.786], [2.002, 5.437, 19.368], [5.74, 7.277, 18.154], [8.249, 5.209, 15.031], [8.926, 2.055, 17.834], [7.227, 5.518, 23.436], [8.979, 6.815, 23.058], [3.727, 2.707, 23.479], [3.73, 4.152, 21.953], [1.977, 0.312, 21.466], [1.566, 4.588, 17.608], [3.73, 5.517, 23.428], [1.892, 9.275, 18.022], [5.408, 2.26, 15.581], [0.706, 6.376, 11.884], [0.748, 2.116, 14.083], [0.276, 1.632, 19.575], [2.89, 8.576, 13.327], [3.124, 4.295, 16.192], [1.391, 0.125, 15.925], [3.172, 6.818, 12.004], [4.495, 4.74, 14.642], [0.416, 7.096, 16.737], [9.331, 8.734, 15.023], [9.183, 4.649, 17.615], [6.078, 6.246, 15.72]]}, "run_times": ["melt and quench of 2 cells with the learned potential PET-MAD, 64 runs (157 atoms): 2,708 to 5,599 s each on 4 vCPUs (AMD EPYC, Intel Xeon).", "r²SCAN relaxation, 125 runs (157 atoms): 108 to 845 s each on 16 vCPUs (AMD EPYC, Intel Xeon).", "HSE06 single point, 4 runs (157 atoms): 424 to 968 s each on 16 vCPUs (AMD EPYC, Intel Xeon)."]}